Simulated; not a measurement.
{"film": "amorphous Ta₃N₅", "guest": "Cu", "charge": "+1", "method": "Plane-wave PAW DFT in our DFT code, at Γ, in fixed periodic cells with one added atom of the guest. Many starts were proposed by a learned potential, and r²SCAN found every structure here, with a cutoff of 330 eV, coarse grids and a held total spin. Energies are single points at those structures, with a free spin and the program's search for lower electronic states, in r²SCAN, r²SCAN+rVV10 and PBEsol at 570 eV, and in HSE06 and DD-PBE0 at 510 eV. (The cutoffs are smooth, and the program's warnings quote their upper ends, 10% higher.) Another method may prefer another site, spin or path than r²SCAN's. DD-PBE0 is PBE0 with 1/ε∞ of exact exchange, here 0.11. A full shell with a wide gap was tested for a magnetic state only in r²SCAN. There is no spin–orbit coupling, and no thermal or zero-point term. A cell's highest filled and lowest empty Kohn–Sham levels are given where they lie at the guest, shifted for its images, which can put them outside the gap.", "cells": "The film is modelled by 5 periodic cells, with no surface, which were chosen from 8 for a low energy and a wide gap. They were quenched from the melt, with springs to keep hot anions from pairing: 3 by the learned potential NEP89, under 1 GPa, at a median of about 40 K/ps and 2 by the learned potential PET-MAD-S 1.6 at a median of about 300 K/ps. The learned potential PET-MAD-S 1.6 then annealed each briefly and kept whichever of 230 or more local disturbances lowered it, and r²SCAN+rVV10 relaxed it to zero stress. This record uses 2 of them.", "check_against_measurements": "This film and charge haven't been checked. In the method's main check, which it missed, singly charged ions' barriers in SiO₂ and As₂Se₃ were about a quarter too low. Six looser comparisons were from 56% too low to 31% too high, and four disputed or doubtful measurements were missed by factors of 2 to 9.", "known_errors": "Cells' barriers scatter by a median 21% of their mean. A missed chain leaves a barrier too high, and a missed site too low. Searched twice as hard from another seed, 11 barriers under 2.8 eV moved by a mean of 7% (37% at worst). Higher ones are usually too high: 11 moved by a mean of 12% (39% at worst), mostly downwards. The RPA, at r²SCAN's structures, differed from 113 full shells' barriers by a mean of 4%, and VASP's r²SCAN from 14 barriers by 1%. In cells four times as large, 9 barriers at charge +1 moved by a mean of 1.4%, and 3 other saddles weren't found again. Real films have rarer and deeper traps, and other defects, than a few small cells do.", "film_alone": {"atoms_in_a_cell": {"N": 70, "Ta": 42}, "density_g_per_cm3": 10.28, "r²SCAN_permittivity_at_Γ_as_a_median_of_three_cells": {"static": 42.15, "optical": 8.98}, "gap_at_Γ_eV": {"r²SCAN": 1.71, "r²SCAN+rVV10": 1.7, "PBEsol": 1.41, "HSE06": 2.33, "DD-PBE0": 2.14}}, "definitions": "A cell's barrier is the highest top on the lowest chain of hops found that takes the guest from its lowest site to a site at least 10 Å away, and counts from the lowest site. The search, in r²SCAN, pulled the guest from the low sites in many directions, ran elastic bands between some of them, converged the saddles that mattered, and relaxed to both sides of each. The other methods were run only at the first site and r²SCAN's one or two highest tops, so they can miss their own highest. It's that atom's own barrier, with no field and no other defect. The charge is the whole cell's, and the barrier has no correction for its images. The film's strain energy is that of its atoms as they stand, with the guest taken away, over the untouched film. Its lasting change compares the last site with the first, each emptied and relaxed. Two of the film's atoms count as bonded up to 0.33 Å over their covalent radii's sum, unless both are Si, Ge, B or P and they share two or more N, O or C neighbours. A bond is listed as broken or made only if their distance also changes by over 0.5 Å, and a metal's contacts with metals, Si or Ge aren't listed.", "this_charge's_mean_energy_over_the_stablest_at_mid-gap_eV": {"r²SCAN": 0.0, "HSE06": 0.0}, "mean_barrier_eV": {"r²SCAN": 1.81, "r²SCAN+rVV10": 1.83, "PBEsol": 1.53, "HSE06": 1.9, "DD-PBE0": 1.79}, "methods_spread_percent_of_r²SCAN's": 20, "methods_agree_on_the_cells'_order": false, "rates": {"about": "log₁₀ of the rate a second of such a move, from each method's mean barrier, with an assumed prefactor of 10¹³ a second, no field, and the film and the charge unchanged. An error of 0.2 eV is 1.5 powers of ten at 400 °C.", "100 °C": {"r²SCAN": -11.4, "r²SCAN+rVV10": -11.7, "PBEsol": -7.7, "HSE06": -12.7, "DD-PBE0": -11.2, "r²SCAN's_slowest_and_fastest_cells": [-13.5, -9.4]}, "400 °C": {"r²SCAN": -0.6, "r²SCAN+rVV10": -0.7, "PBEsol": 1.5, "HSE06": -1.2, "DD-PBE0": -0.4, "r²SCAN's_slowest_and_fastest_cells": [-1.7, 0.6]}}, "by_cell": {"cell 1": {"search": "193 pulls and 13 bands met 45 sites and 9 converged saddles, in 6,111 force calls, of which the last 3,899 gained little or nothing.", "barrier_eV": {"r²SCAN": 1.96, "r²SCAN+rVV10": 1.98, "PBEsol": 1.5, "HSE06": 1.97, "DD-PBE0": 1.95, "RPA on r²SCAN's orbitals, at Γ only, with a screening cutoff of 400 eV": 1.97}, "r²SCAN": {"lowest_site": {"film's_bonds_changed": "none", "neighbours_Å": "N 1.90, N 1.92", "guest's_Bader_charge_e": 0.65, "cell's_moment_μB": 0, "film's_strain_energy_eV": 0.47, "atoms_within_3.6_Å_of_the_guest_xyz": "N -0.86 -1.06 1.32; N 1.30 0.66 -1.25; Ta 2.35 -1.06 -1.29; Ta -0.16 -2.80 0.71; N 0.79 2.86 0.62; N -2.13 1.80 -1.21; N 1.28 -2.66 -1.00; N -2.90 -0.88 -1.00; N 1.86 0.75 2.60; N 1.55 -2.16 1.95; Ta 2.02 2.62 -0.93; N -1.51 -2.96 -0.90; N -2.87 0.99 1.65; Ta -1.84 -0.39 2.92; Ta -3.43 0.81 -0.22"}, "highest_top": {"distance_from_the_lowest_site_Å": 9.2, "film's_bonds_changed_since_then": "none", "neighbours_Å": "N 1.85, N 1.91, N 2.17, Ta 2.54", "guest's_Bader_charge_e": 0.62, "cell's_moment_μB": 0, "film's_strain_energy_eV": 1.02, "atoms_within_3.6_Å_of_the_guest_xyz": "N -0.69 -0.75 1.55; N 1.21 0.74 -1.27; N -1.60 1.37 -0.52; Ta -1.38 1.27 1.73; Ta -0.54 1.17 -2.21; Ta 2.45 -0.75 -0.64; N 1.15 -2.31 -0.84; Ta 0.43 -2.48 1.24; N -1.03 -0.82 -2.51; N 0.27 2.25 1.78; N 2.49 -0.90 1.26; Ta -0.12 -2.56 -2.46"}, "hops": [{"top_eV": 1.39, "neighbours_at_the_top_Å": "N 2.01, N 2.02, N 2.33, N 2.45", "next_site_eV": 0.85, "neighbours_there_Å": "N 1.92, N 1.93, N 2.00, Ta 3.44", "guest_moves_Å": 5.1, "film's_largest_move_Å": 0.3, "lesser_sites_passed": 3}, {"top_eV": 1.11, "neighbours_at_the_top_Å": "N 2.06, N 2.20, N 2.24, N 2.34, N 2.62, Ta 2.75", "next_site_eV": 0.67, "neighbours_there_Å": "N 1.82, N 1.87, N 2.37, Ta 3.34", "guest_moves_Å": 2.0, "film's_largest_move_Å": 0.2}, {"top_eV": 1.25, "neighbours_at_the_top_Å": "N 1.83, N 2.10, N 2.17, N 2.31, Ta 2.54, Ta 2.62", "next_site_eV": 0.5, "neighbours_there_Å": "N 2.01, N 2.03, N 2.08, N 2.45, Ta 2.71", "guest_moves_Å": 2.4, "film's_largest_move_Å": 0.2}, {"top_eV": 1.96, "neighbours_at_the_top_Å": "N 1.85, N 1.91, N 2.17, Ta 2.54", "next_site_eV": 0.0, "neighbours_there_Å": "N 1.90, N 1.92", "guest_moves_Å": 6.0, "film's_largest_move_Å": 0.3, "lesser_sites_passed": 1}], "film's_bonds_changed_at_the_end": "none", "lasting_change_in_the_film_eV": 0.0}}, "cell 2": {"search": "183 pulls and 12 bands met 56 sites and 16 converged saddles, in 6,505 force calls, of which the last 4,002 gained little or nothing.", "barrier_eV": {"r²SCAN": 1.66, "r²SCAN+rVV10": 1.68, "PBEsol": 1.55, "HSE06": 1.82, "DD-PBE0": 1.63}, "r²SCAN": {"lowest_site": {"film's_bonds_changed": "none", "neighbours_Å": "N 2.06, N 2.06, N 2.17, N 2.20, Ta 3.12", "guest's_Bader_charge_e": 0.66, "cell's_moment_μB": 0, "highest_filled_level": {"over_the_film's_valence_edge_eV": 0.3, "share_on_the_guest": 0.43}, "film's_strain_energy_eV": 0.57, "atoms_within_3.6_Å_of_the_guest_xyz": "N -1.24 -0.09 -1.65; N 0.69 0.90 1.73; N -0.10 -2.16 -0.20; N 1.21 1.32 -1.27; Ta -0.74 1.78 -2.15; Ta -2.25 -1.77 -0.56; N 2.46 -1.31 -1.35; Ta -2.79 1.23 0.68; N 1.33 -2.12 1.96; Ta 2.48 1.77 1.25; N -2.34 0.27 2.31; Ta 2.11 -2.61 0.03; Ta 1.30 -0.52 3.15; Ta 2.90 0.56 -1.82; Ta -0.43 -3.22 1.42; N -3.55 -0.19 -0.54; N -2.44 2.33 -1.26"}, "highest_top": {"distance_from_the_lowest_site_Å": 5.5, "film's_bonds_changed_since_then": {"broken": {"Ta–N": 3}, "made": {"Ta–N": 2}}, "neighbours_Å": "N 2.00, N 2.02, N 2.13, N 2.27", "guest's_Bader_charge_e": 0.61, "cell's_moment_μB": 0, "film's_strain_energy_eV": 2.06, "atoms_within_3.6_Å_of_the_guest_xyz": "N -1.00 1.58 -0.71; N 0.62 -0.26 1.90; N -1.00 -1.75 -0.71; N 1.81 -0.49 -1.28; Ta 0.90 -2.28 -1.08; Ta -2.67 0.93 0.18; Ta 2.34 1.22 1.41; Ta -0.18 3.02 0.66; Ta -1.68 -1.01 -2.45; Ta -0.45 0.99 2.99; N -1.76 1.93 1.85; N 2.13 2.44 -0.30; N 0.17 -0.76 -3.19; N 3.20 -0.45 0.84; Ta 0.83 -2.27 2.38; N 1.25 -3.12 0.64; N 0.88 2.45 2.36; N -1.09 -2.51 2.23"}, "hops": [{"top_eV": 1.65, "neighbours_at_the_top_Å": "N 1.86, N 1.95, N 2.10, Ta 2.55, Ta 2.59, Ta 3.12", "next_site_eV": 0.05, "neighbours_there_Å": "N 1.98, N 2.02, N 2.03, N 2.20, Ta 2.79", "guest_moves_Å": 5.2, "film's_largest_move_Å": 0.3}, {"top_eV": 1.66, "neighbours_at_the_top_Å": "N 2.00, N 2.02, N 2.13, N 2.27", "next_site_eV": 0.28, "neighbours_there_Å": "N 1.97, N 1.99, N 2.00, N 2.34", "guest_moves_Å": 0.1, "film's_largest_move_Å": 1.8}, {"top_eV": 0.77, "neighbours_at_the_top_Å": "N 1.81, N 1.85, N 2.46, Ta 2.89", "next_site_eV": 0.26, "neighbours_there_Å": "N 1.86, N 1.95, N 2.04, N 2.21, Ta 2.69", "guest_moves_Å": 2.1, "film's_largest_move_Å": 0.7, "lesser_sites_passed": 2}, {"top_eV": 1.26, "neighbours_at_the_top_Å": "N 1.87, N 1.90, N 2.01, N 2.36", "next_site_eV": 0.58, "neighbours_there_Å": "N 1.86, N 1.93, N 2.12", "guest_moves_Å": 5.0, "film's_largest_move_Å": 0.4, "lesser_sites_passed": 3}, {"top_eV": 1.5, "neighbours_at_the_top_Å": "N 1.98, N 2.14, N 2.25, Ta 2.60, Ta 3.06", "next_site_eV": 1.02, "neighbours_there_Å": "N 1.93, N 2.01, N 2.04, N 2.61, Ta 2.64", "guest_moves_Å": 3.3, "film's_largest_move_Å": 0.5}], "film's_bonds_changed_at_the_end": {"broken": {"Ta–N": 4}, "made": {"Ta–N": 6}}, "lasting_change_in_the_film_eV": 0.21}}}, "doubts": ["Some of these results are doubtful; see the notes after them."], "notes_on_the_results": {"doubts": ["In the single step over the highest top in cell 2, one of the film's atoms moves 1.8 Å, and the guest only 0.1 Å. That may be what frees the guest, or a lower chain may avoid it."]}, "run_times": ["further relaxations at one charge, in r²SCAN at the searches' cutoff, in our DFT code, 2 runs (113 atoms): 967 to 1,636 s each on 16 vCPUs (AMD EPYC, Intel Xeon).", "a stretch of the search for hops, in r²SCAN at the searches' cutoff, in our DFT code, 5 runs (113 atoms): 2,069 to 7,913 s each on 16 vCPUs (AMD EPYC, Intel Xeon).", "bands that could complete a lower chain, in r²SCAN at the searches' cutoff, in our DFT code, 2 runs (113 atoms): 28 to 41 s each on one H100.", "single points in r²SCAN, with the search for lower states, in our DFT code, 7 runs (112 to 113 atoms): 163 to 1,506 s each on 8 vCPUs (AMD EPYC 9755, Intel Xeon).", "single points in r²SCAN, then r²SCAN+rVV10, then PBEsol, with the search for lower states, in our DFT code, 5 runs (113 atoms): 222 to 399 s each on 8 vCPUs (AMD EPYC, Intel Xeon).", "single points in HSE06, then DD-PBE0, with the search for lower states, in our DFT code, 2 runs (113 atoms): 313 to 327 s each on 16 vCPUs (AMD EPYC).", "relaxations of the film with the guest taken out, in r²SCAN at the searches' cutoff, in our DFT code, 2 runs (112 atoms): 188 to 193 s each on 4 vCPUs (Intel Xeon).", "single point with r²SCAN, then the RPA, in our DFT code, 2 runs (113 atoms): 53 to 61 s each on one H100.", "single points in HSE06, then DD-PBE0, with the search for lower states, in our DFT code, 3 runs (113 atoms): 29 to 57 s each on one H100."]}